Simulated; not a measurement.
{"formula": "La3Ir5Al6", "space_group": "Pmmn", "property": "plasma frequency and Fermi velocity", "method": {"name": "r²SCAN", "program": "The DFT code and BoltzTraP2 26.3.1", "known_error": "In our tests on 28 metals, its plasma frequencies missed the measured ones by 13% in the median and were mostly too high, most of all in the magnets Fe and FeSn, at 1.7 and 2.6 times the measured."}, "notes": ["BoltzTraP2 interpolated the bands from 3450 irreducible k-points. The sums over the Fermi surface are at 300 K, without spin–orbit coupling. The plasma frequency is Drude's, unscreened. All electrons are taken to have one mean free path λ, which isn't calculated. Correlations that make electrons heavier are left out."], "structure": {"origin_choice": 2, "cell": {"a": 4.139, "b": 12.833, "c": 9.917}, "sites": [["La", "2a", 0.25, 0.25, 0.2274], ["La", "4e", 0.25, 0.5545, 0.255], ["Ir", "2a", 0.25, 0.25, 0.6978], ["Ir", "4e", 0.25, 0.1383, 0.955], ["Ir", "4e", 0.25, 0.596, 0.6294], ["Al", "2b", 0.25, 0.75, 0.0761], ["Al", "2b", 0.25, 0.75, 0.4638], ["Al", "4e", 0.25, 0.0986, 0.5151], ["Al", "4e", 0.25, 0.5631, 0.9285]], "relaxed_in": "r²SCAN", "starting_structure": "a calculated one from the Alexandria database"}, "values": {"plasma_frequency_eV": 3.4, "rms_fermi_velocity_1e5_m_per_s": 4.1, "resistivity_times_mean_free_path_1e-16_ohm_m2": 18.8, "lowest_plasma_frequency_eV": 1.68, "highest_plasma_frequency_eV": 5.06, "resistivity_times_mean_free_path_along_best_axis_1e-16_ohm_m2": 8.86, "resistivity_times_mean_free_path_along_worst_axis_1e-16_ohm_m2": 64.6}, "ground_state": {"method": "r²SCAN", "program": "dft", "energy_above_hull_meV_per_atom": 65, "magnetic_order": "none"}, "notes_on_the_results": {"notes": ["The plasma frequency is 5.06 eV along a, 2.48 along b and 1.68 along c, with a root mean square of 3.40. On their own k-mesh, these sums have 0.49 states per eV and atom at the Fermi level.", "The resistivity times λ is 8.86 × 10⁻¹⁶ Ω m² along a, 32.1 along b and 64.6 along c, with a harmonic mean of 18.8."]}, "run_times": {"this_property": ["r²SCAN single point with band energies, 18 runs (28 atoms, 84 k-points): from 43 s (bands at 36 k-points) to 4.0 min (bands at 575 k-points) on 16 vCPUs, summing to 39 min.", "BoltzTraP2, band interpolation and Boltzmann transport, 5 runs (28 atoms): from 4 s (17 bands, 36 irreducible k-points) to 13 s (18 bands, 1,232 irreducible k-points) on 4 vCPUs (AMD EPYC), summing to 32 s.", "BoltzTraP2, band interpolation and Boltzmann transport (28 atoms, 18 bands, 3,450 irreducible k-points): 44 s on 32 vCPUs (AMD EPYC).", "Together these used 11 vCPU-hours."]}}